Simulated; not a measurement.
{"step": "HCOOH* → CHOH* + O*", "covered_by": "dmpd*, 2 in the cell, or 1.2 a nm²", "abbreviations": {"dmpd": "2,4-dimethylpentadienyl, C7H11"}, "face": "Ru(10-15)", "about": "Part of a network of reactions for the thermal atomic layer deposition of Ru on itself. The slab was cut from the crystal at rev-vdW-DF2's lattice (a = 2.711, c = 4.276 Å), and is 7.2 Å thick, with its lowest 50% of atoms held. It has narrow (0001) terraces, between steps of both close-packed sorts. In rev-vdW-DF2's tests of this slab with Cl, CO and an adatom, a finer k-mesh than the energies' moved an energy of adsorption by up to 0.01 eV (0.6%), a wider cell (where the site was the same) by 0.01 eV (0.6%), and more held layers by 0.13 eV (7.0%), where the percentages are of those energies' mean size.", "method": "Plane-wave PAW DFT in our DFT code. rev-vdW-DF2 made the structures and vibrations, from starts that learned potentials proposed, and r²SCAN+rVV10, optB88-vdW and RPBE are single points on those structures. optB88-vdW is close kin to rev-vdW-DF2, so their agreement shows little. RPBE has no dispersion, so it binds large fragments too weakly, to the slab and to each other. A star marks what is adsorbed. Energies are electronic, with no zero-point energy unless they say so. PET-MAD ran with D3 dispersion. The slab is Ru100, with its lowest 50 atoms held, in a cell of 1.69 nm² by 25 Å, with a dipole correction. Its k-mesh is 2×2 shifted for structures and 2×2 shifted for energies, which are extrapolated from a Gaussian smearing of 0.2 eV. Each energy had a search for lower electronic states. rev-vdW-DF2's also tested for a magnet, and the other methods have spin only where it found one. In a bond or a structure the slab's atoms are marked (s) and the layer's (l), and z is from the slab's highest atom under the layer alone. Atoms count as bonded within 1.22 times the sum of their covalent radii plus 0.1 Å, and hollows of different stacking aren't told apart. Wavenumbers are with the slab held still, so by the reduced mass the stretch of a bond to one of its atoms is too low, by up to about half where that atom is much the lighter. The layer is held still too, so the stretch of a heavy atom's bond to one of its light atoms can be several times too low. The layer's copies are spectators, and whatever the equation names is added to them. Every structure has that same count, which stay whole on the slab but are arranged anew, and its energy is taken against the layer alone, as its own search arranged it, which needn't be the lowest way. What is added can squeeze the spectators into the rest of a small cell, which can cost more than on a wide face at this coverage. Only a metal atom that is added, bare or in a complex, may bond to spectators, and not if one of its ligands is their like. Any other bond to one counts as another species, and so as another step. Whether such a layer would form, or last at a process's temperature, isn't tested here. Each reactant and product is at its lowest found, in a cell of its own with the whole layer.", "the_layer_alone_in_rev-vdW-DF2": {"copies_by_their_bonds": {"C to 1 Ru (×3); C to 2 Ru (×2)": 1, "C to 1 Ru (×2); C to 2 Ru (×3)": 1}}, "search": "The learned potential PET-MAD began 18 scans and 40 guesses with the bonds half made, tried tops in 80 further arrangements of the spectators, and refined the lowest. DFT tried 3 of its lowest paths, and a lower one may exist. Moves between sites, of the spectators too, are taken to be faster than the step.", "known_errors": ["Against 15 barriers of small molecules on Ru, Rh, Ir and NiAl, derived from measurements (three are those of functionals that match molecular beams, one of them RPBE), the mean absolute error was 0.41 eV (46% of the mean size) in rev-vdW-DF2, 0.50 (55%) in r²SCAN+rVV10, 0.35 (39%) in optB88-vdW and 0.16 (18%) in RPBE. On average rev-vdW-DF2 put the 7 from the gas 0.56 eV (77%) too low, the 5 splittings on the surface 0.29 eV (31%) too low and the 3 recombinations 0.28 eV (22%) too high. In rev-vdW-DF2, 29 differences between them of over 0.2 eV (0.87 on average) were 58% off, and 86% had the right sign. So rev-vdW-DF2 missed our pass mark (0.2 eV and 25%, with differences under 50% off and 85% right in sign). RPBE met it. Trends between faces are barely tested. No measured case had a halogen, a precursor or a large ligand, or was on Mo or a silicide.", "That check is of clean faces. Among spectators only two values were checked, water's binding among O on Ru and CO's barrier to burning among O on Rh (with 0.44 of a layer, against the measured 0.5), and the mean absolute error was 0.18 eV (20% of the mean size) in rev-vdW-DF2, 0.33 (37%) in r²SCAN+rVV10, 0.18 (21%) in optB88-vdW and 0.27 (30%) in RPBE. These are too few for a pass.", "A lower arrangement may exist. A fragment that is no step's reactant has seldom had such a start.", "Of 161 random states and tops on covered faces, a search twice as long from another seed found one lower by over 0.1 eV for 29 (18%), by 1.12 eV at most, and only a higher one for 25. It found one for 1 of the 2 that had none.", "In 14 random cases with no spin in the narrower cells, VASP's r²SCAN+rVV10 gave the saddles' heights over their two ends within 0.008 eV of this program's on average (1.0% of their mean size), and 0.04 eV at worst."], "outcome": "The top is a saddle that was converged on DFT's forces, with a negative curvature along its mode. DFT relaxations from its two sides gave the structures before and after it. Those could stop at 0.05 eV/Å, so either may be a shelf and no true minimum.", "top_above_the_reactants_eV": {"covered": {"rev-vdW-DF2": 0.82, "r²SCAN+rVV10": 0.9, "optB88-vdW": 0.83, "RPBE": 0.82, "range": "0.08 eV, 9% of their mean size (0.08 eV without RPBE)"}, "clean": {"rev-vdW-DF2": 0.75, "r²SCAN+rVV10": 0.86, "optB88-vdW": 0.74, "RPBE": 0.87}}, "top_above_the_free_molecule_eV": {"covered": {"rev-vdW-DF2": -0.42, "r²SCAN+rVV10": -0.56, "optB88-vdW": -0.49, "RPBE": 0.38, "range": "0.94 eV, 203% of their mean size (0.14 eV without RPBE)", "signs": "differ, but only by RPBE's"}, "clean": {"rev-vdW-DF2": -0.56, "r²SCAN+rVV10": -0.74, "optB88-vdW": -0.55, "RPBE": 0.35}}, "top_above_the_products_eV": {"covered": {"rev-vdW-DF2": 1.55, "r²SCAN+rVV10": 1.68, "optB88-vdW": 1.51, "RPBE": 1.53, "range": "0.17 eV, 11% of their mean size (0.17 eV without RPBE)"}, "clean": {"rev-vdW-DF2": 1.34, "r²SCAN+rVV10": 1.44, "optB88-vdW": 1.33, "RPBE": 1.44}}, "reaction_energy_eV": {"covered": {"rev-vdW-DF2": -0.73, "r²SCAN+rVV10": -0.78, "optB88-vdW": -0.68, "RPBE": -0.71, "range": "0.10 eV, 14% of their mean size (0.10 eV without RPBE)", "signs": "agree"}, "clean": {"rev-vdW-DF2": -0.59, "r²SCAN+rVV10": -0.57, "optB88-vdW": -0.59, "RPBE": -0.57}}, "rise_of_the_top_from_the_clean_face_eV": {"rev-vdW-DF2": 0.14, "r²SCAN+rVV10": 0.18, "optB88-vdW": 0.06, "RPBE": 0.04, "range": "0.14 eV, 133% of their mean size (0.12 eV without RPBE)", "signs": "agree"}, "rates": {"about": "By transition-state theory, at kT/h over the highest in free energy of the top and the two sides, with no tunnelling, diffusion or count of equivalent paths. Where two fragments meet, a constant is per site, and is to be multiplied by both coverages. The adsorbate's atoms vibrate harmonically on a rigid slab, with imaginary modes and those under 50 cm⁻¹ raised to that, which understates the entropy of what is loosely bound. They leave out the layer's own vibrations and the entropy of its arrangements.", "°C": [200, 300, 400], "forward": {"rev-vdW-DF2_zero_point_change_to_the_top_eV": -0.07, "rev-vdW-DF2_prefactor_over_the_top_at_300_°C_per_s": "8.7e+12", "log10_rate_constant_per_s": {"rev-vdW-DF2": [4.9, 6.3, 7.3], "r²SCAN+rVV10": [4.0, 5.6, 6.7], "optB88-vdW": [4.8, 6.2, 7.3], "RPBE": [4.9, 6.3, 7.3], "range": [0.9, 0.7, 0.6], "range_without_RPBE": [0.9, 0.7, 0.6]}}, "backward": {"rev-vdW-DF2_zero_point_change_to_the_top_eV": -0.01, "rev-vdW-DF2_prefactor_over_the_top_at_300_°C_per_s": "9.5e+12", "log10_rate_constant_per_s": {"rev-vdW-DF2": [-3.5, -0.6, 1.5], "r²SCAN+rVV10": [-4.8, -1.7, 0.5], "optB88-vdW": [-3.0, -0.2, 1.8], "RPBE": [-3.2, -0.4, 1.6], "range": [1.8, 1.5, 1.3], "range_without_RPBE": [1.8, 1.5, 1.3]}}, "from_the_gas": {"about": "Of an ideal gas that is trapped at every collision, and then either leaves or takes this step, on 15 sites a nm². It assumes a free way to where the path begins, which may be a ready hole in the layer, so the real chance may be orders of magnitude lower.", "collisions_per_site_and_s_at_10_Pa": [12000.0, 11000.0, 10000.0], "log10_chance_per_collision_if_the_way_in_is_free": {"rev-vdW-DF2": [-0.1, -0.5, -0.9], "r²SCAN+rVV10": [0.0, -0.1, -0.2], "optB88-vdW": [0.0, -0.2, -0.5], "RPBE": [-8.1, -7.4, -6.8], "range": [8.1, 7.3, 6.6], "range_without_RPBE": [0.1, 0.4, 0.7]}}}, "in_rev-vdW-DF2": {"apart": {"HCOOH*": "O to 1 Ru (×2); C to 1 Ru", "CHOH*": "C to 2 Ru", "O*": "O to 2 Ru"}, "along_the_path": {"before": {"eV_against_the_top_on_the_structures_mesh": -0.63, "parting_O1–C2_Å": 1.35, "bonded": "O to 2 Ru; C to 1 Ru"}, "top": {"eV_against_the_top_on_the_structures_mesh": 0.0, "parting_O1–C2_Å": 1.91, "bonded": "O to 2 Ru; C to 1 Ru"}, "after": {"eV_against_the_top_on_the_structures_mesh": -0.91, "parting_O1–C2_Å": 2.85, "bonded": "O to 2 Ru; C to 2 Ru"}}, "at_the_top": {"bonds_to_the_slab_Å": {"O1–Ru(s)": [1.93, 2.1], "C2–Ru(s)": [2.01]}, "own_bonds_Å": {"C2–H3": 1.1, "C2–O4": 1.31, "O4–H5": 1.01}, "bader_charge_e": -0.72, "bader_charges_e": {"O1": -0.84, "C2": 0.63, "H3": 0.07, "O4": -1.11, "H5": 0.53}, "work_function_eV": {"the_layer_alone": 4.01, "with_it": 4.05}, "wavenumbers_cm-1": "328i 74 100 198 270 325 424 521 679 962 1175 1264 1348 2912 3006", "to_the_nearest_spectators_Å": ["O4–H(l) 2.72", "O1–H(l) 2.77"], "structure_Å": "O1 0.00 0.00 1.34; C2 0.17 -1.87 1.66; H3 0.72 -1.73 2.60; O4 -0.98 -2.46 1.87; H5 -1.44 -2.65 0.99; Ru(s) 0.91 -1.23 -0.09; Ru(s) -0.38 1.17 -0.15; H(l) -2.48 -4.62 2.55; H(l) -2.24 1.32 2.29"}}, "notes": ["Some of the clean face's values are from a cell of another width."], "doubts": ["The barrier to getting through the layer from the gas has no estimate here, and may be what limits this step.", "Some of these results are doubtful; see the notes after them."], "notes_on_the_results": {"doubts": ["In rev-vdW-DF2 1 of 5 starts of HCOOH* on the clean face didn't stay as they were. The lowest of those became COOH* + H*, 0.36 eV below the given state, which may be short-lived."]}, "run_times": ["a search for a fragment's layers with the learned potential PET-MAD (190 atoms): 2,740 s on 16 vCPUs (AMD EPYC).", "anneals by molecular dynamics, and relaxations with a learned potential, and not DFT (136 atoms): 121 s on one shared H100.", "relaxations with a learned potential, and not DFT (136 atoms): 2 s on one shared H100.", "rev-vdW-DF2 relaxation of a slab in our DFT code, 4 runs (136 atoms): 371 to 714 s each on 16 vCPUs (AMD EPYC).", "rev-vdW-DF2 single point on a slab in our DFT code, with a search for lower electronic states, 3 runs (136 to 141 atoms): 202 to 2,466 s each on 16 vCPUs (AMD EPYC, Intel Xeon).", "a search for a fragment's poses with the learned potential PET-MAD (105 atoms): 786 s on 16 vCPUs (AMD EPYC).", "a search for a step's saddles with the learned potential PET-MAD, 2 runs (105 to 141 atoms): 1,292 to 1,904 s each on 16 vCPUs (AMD EPYC, Intel Xeon).", "a search for a fragment's poses among spectators with the learned potential PET-MAD (141 atoms): 705 s on 16 vCPUs (AMD EPYC).", "rev-vdW-DF2 search for a saddle and its ends in our DFT code, with the learned potential PET-MAD choosing the steps (141 atoms): 3,049 s on 16 vCPUs (Intel Xeon).", "r²SCAN+rVV10 single point on a slab in our DFT code, with a search for lower electronic states, 2 runs (136 to 141 atoms): 408 to 550 s each on 16 vCPUs (AMD EPYC, Intel Xeon).", "optB88-vdW single point on a slab in our DFT code, with a search for lower electronic states, 2 runs (136 to 141 atoms): 75 to 90 s each on 16 vCPUs (AMD EPYC).", "RPBE single point on a slab in our DFT code, with a search for lower electronic states, 2 runs (136 to 141 atoms): 82 to 90 s each on 16 vCPUs (AMD EPYC, Intel Xeon).", "rev-vdW-DF2 force constants of an adsorbate by finite differences in our DFT code (141 atoms): 1,093 s on 16 vCPUs (AMD EPYC)."]}